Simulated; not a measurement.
{"film": "RuSi", "face": "CsCl-type RuSi(110)", "precursor": "Ru(acac)2(CO)2", "co_reactants": ["SiH3CH3"], "abbreviations": {"Hacac": "acetylacetone (enol), C5H8O2", "acac": "acetylacetonate, C5H7O2"}, "about": "A calculated cycle of thermal atomic layer deposition (ALD), in growth on one face of the film itself, so it says nothing of nucleation on another material. Its values are calculated, and use a measurement only where they say so. The precursor and the process may never have been tried, and volatility wasn't calculated. * marks an adsorbed species, (g) a gas and (s) a solid. Formulas show which atoms are joined, and no multiple bonds.", "caveat": "In rev-vdW-DF2's tests of this slab with Cl, CO and an adatom, a finer k-mesh than the energies' moved an energy of adsorption by up to 0.03 eV (1.5%), a wider cell (where the site was the same) by 0.02 eV (1.1%), and more held layers by 0.04 eV (2.2%), where the percentages are of those energies' mean size. The film is taken to be this form of the crystal, though it may grow in another, or be amorphous.", "series": ["Thermal ALD on CsCl-type RuSi(110) with SiH3CH3, in which the metal's precursor changes", "Thermal ALD on CsCl-type RuSi(110) from Ru(acac)2(CO)2, in which the co-reactant changes", "Thermal ALD from Ru(acac)2(CO)2 and SiH3CH3, in which the film or its face changes"], "conditions": "Ru(acac)2(CO)2 at 10 Pa for 2 s, then SiH3CH3 at 100 Pa for 10 s, each followed by 5 s in vacuum.", "method": {"slab": "The slab was cut from the crystal at rev-vdW-DF2's lattice (a = 2.931 Å), and is 6.3 Å thick, with its lowest 50% of atoms held and Ru and Si outermost. In rev-vdW-DF2 it had the lowest surface energy of 8 endings of 5 low-index faces that aren't polar, each in its smallest cell, at chemical potentials midway between those of the film's equilibria with its two neighbouring solids.", "dft": "Plane-wave PAW DFT in our DFT code. Each adsorbed fragment and each step was calculated alone on a slab about 11 to 14 Å wide. Learned potentials proposed poses and paths, and rev-vdW-DF2 gave the structures and the adsorbates' harmonic vibrations. r²SCAN+rVV10, optB88-vdW and RPBE are single points on those. optB88-vdW is close kin to rev-vdW-DF2, so their agreement shows little. RPBE has no dispersion, and can leave a molecule unbound on those structures, which acts as a false barrier to its landing, so its kinetics means little for bulky precursors.", "network": "The steps were listed by rule: the loss of each ligand, the scissions of small fragments, chosen transfers of H and of ligands, and the ways to volatile products. A step outside that list may be faster. A metal complex or silane that any of our cycles doses is taken only in the pose in which it lands, even where a step makes it on the face. Some have a form that is lower by 0.2 to about 2 eV, so such a step can be far too slow. A larger ligand breaks down only by the one or two routes that a rough search with the learned potential PET-MAD found easiest, and takes H in one order. That choice matters: for one Ru precursor, adding other cycles' carbon fragments cut the growth 7 to 600 times, and the precursor's own deposition thousands of times.", "rates": "Harmonic transition-state theory, on the adsorbates' own modes less a saddle's lowest, with those under 50 cm⁻¹ raised to that, and ideal gases with their full entropy. There's no tunnelling, and equivalent paths count once. Diffusion and a molecule's landing in its adsorbed state are assumed to have no barrier. An atom joins or leaves a solid, with no barrier, as a bare adatom. On a flat face a lone one usually lies well above the solid, so the last ligand may leave more easily at a real step or island. A metal atom can also do so with one of the face's O, as at a kink, and in a further run with one halogen. Either can give etching, which may or may not be real. Where DFT's layers of a compound film's own elements, or of Al or Zn, gather into islands, atoms also pass straight between those and the solids, which can speed etching as well as growth, though a step's values are a lone adatom's. Other atoms first have to leave theirs.", "simulation": "Our own mean-field rate equations, with 15 sites a nm² and nothing fitted to measurements, ran from the clean face for up to 100 cycles. Residues can go on building up for thousands, so even a growth that isn't marked as still changing may later fall, or stop. By-products never return, one with a metal, Si or B but no C or H leaves no faster than its vapour pressure in that functional allows (where it isn't also a reactant, and the calculated solids and 100 Pa of O2 can make it up; RPBE's is often many powers of ten above the others', and can give false etching), and the face keeps its structure. In a cycle, residues stay on top and block the face, and a solid that their chemical potentials favour is only noted. The precursor was also run by itself, on the steps that all its cycles on this face share, and once more with its metal's carbides, nitrides, oxides and phosphides free to grow and one atomic layer of the film within reach. Any carbon of its own can also become graphite, with no barrier, in a third such run, and in no other. In those three its own O, and its N except on a nitride, are crowded as its other fragments are. No other solid has a surface of its own, so the model can miss the growth of an oxide that ends a real window. The cycles ended sooner only where they repeated exactly, or were very slow to integrate. Any others are marked as still changing if their deposit varied by over 5% plus 0.005 atoms a nm² in the last 30, unless they swing. A swing's mean can depend on the time steps. The metal and each calculated compound of the film's two elements can grow, with no barrier to nucleation or to mixing, though a bare metal atom reaches a compound only through its pure solid, and one atomic layer of the earlier film can react in each cycle, or in the whole of a reactant's run by itself. Many windows rest on that depth. Si or B that nothing takes up stays adsorbed, so its dose limits itself by assumption. Bare foreign adatoms that are under 1e-20 a site name no solid, unless the face also holds islands of them, or bare carbon chains.", "crowding": "A fragment's binding weakens as in DFT's layers of it, or of one with the same two or more atoms other than H, and steeply beyond the densest, which a small cell can make too sharp for a large ligand. Any other, and NH3, is raised by the layer's spreading pressure times its van der Waals footprint, and if it's volatile by at most its binding. Any attraction in DFT's layers is left out, unless single atoms gather into islands. A gas with a calculated vapour pressure counts as volatile above 1e-4 Pa, a sharp switch that can itself start or stop the growth. Only this cycle's own layers lend their curves, so another cycle on this face may crowd the same fragment differently. A molecule that may lie on top of the layer takes almost no room, so one that evaporates slowly can pile up past a layer. A metal complex's saddle is raised as its reactants are, and any other by the mean of its two sides. There are no hydrogen bonds between unlike species, so NH3 and H2O are hindered too much. In 5678 of our rev-vdW-DF2 calculations of a fragment or a saddle in a layer of another, made after this rule was chosen, the mean rise was 0.52 eV, and 0.80 eV by this rule, whose mean error was 0.50 eV (77% of the rises' mean size). 40% of those layers were of O, CO, Cl or F, and 75% on pure metals. A full layer can jam, since a step's products need their whole size in it, which can give a false lack of growth. Growth can be very sensitive to those sizes: making one residue 7% smaller cut one cycle's a hundredfold, and giving fragments that differ only in H their own sizes, in place of one, moved some onsets by over 200 K, in several functionals alike. The model also assumes that H crowds only H, that bare metal atoms crowd only each other, that a co-reactant's own O, N, halogen, Si, B, Al or Zn species crowd only each other (but for O beside a halide or oxide precursor), and that all the rest crowd each other. In DFT's layers those groups do crowd each other. The assumption stands in for a real layer's defects and for reactions on top of it, so the groups' amounts can add up to more than a real face holds. One further run has a single group. Where a layer was calculated in two cells, and its lone fragment binds more strongly in the wider one than in the narrower, that gain is left out, as is any smaller repulsion."}, "checks_against_measurements": ["This model missed our pass mark against published processes (70% of each outcome right, and temperatures within 50 K, better than guessing their median and 75% in order). So did an earlier version, whose cases guided its changes. It ran at its own doses, on flat faces, and is fitted to no case, but wasn't built blind to any. Growth counted, self-limited or not, at any temperature that the paper tried, unless one foreign solid stayed favoured. The figures are rev-vdW-DF2's. Its new cases are too few for a pass. Of 6 processes that grew the metal, it grew it in 3, but all of those are just old cases with one more dose. In 6 that grew an oxide or a nitride, it grew no metal, but nothing else either. For 7 precursors, its temperatures of decomposition were a mean 219 K from the published ones (42% of the absolute temperature; +162 K with its sign), or 120 K (23%; +40 K) if their carbon can become graphite, against 85 K for guessing their median. Many of the published ones are only upper bounds, and one is disputed. On the old cases, which are no test of the changes, it grew the metal in 19 of the 24 that did (RPBE in 4, and rev-vdW-DF2 in 2 if every adsorbate crowds every other), and wrongly in 3 of the 11 that didn't. It was off by 78 K (16%; +58 K) in 18 lowest reported temperatures of growth, against 47 K for guessing, and by 267 K (50%; +255 K) in 8 of decomposition, or 126 K (24%; +37 K) with graphite, against 86 K. Temperatures outside 50 to 650 °C count as those ends, and without graphite 9 of the 15 precursors didn't decompose below 650 °C. Most of the processes that grew the metal burn the ligands of Ru, Rh or Ir, and none confirms the model's growth from a chloride, or of a silicide or an aluminide.", "Against the tabulated enthalpies of 26 whole reactions of 12 precursors (halides, carbonyls and RuO₄), for each molecule of precursor, the mean absolute error was 1.57 eV (47% of the mean size) in rev-vdW-DF2, 1.59 (47%) in r²SCAN+rVV10, 1.94 (57%) in optB88-vdW and 1.76 (52%) in RPBE. Every one was too far uphill in every method, so the methods' spread doesn't show this error. VASP repeated three of them in all but RPBE, and was a further 0.05 to 0.36 eV uphill (2% to 13% of the error). In rev-vdW-DF2, 93 differences between them of over 0.3 eV (5.1 on average) were 15% off, and 95% had the right sign. So rev-vdW-DF2 missed our pass mark (0.5 eV and 15%). For 3 that burn two precursors' ligands, the mean absolute error was 5.53 eV (8.9% of the mean size) in rev-vdW-DF2, 4.46 (7.1%) in r²SCAN+rVV10, 5.67 (9.1%) in optB88-vdW and 4.88 (7.8%) in RPBE. So rev-vdW-DF2 missed our pass mark (the same).", "Against 15 barriers of small molecules on Ru, Rh, Ir and NiAl, derived from measurements (three are those of functionals that match molecular beams, one of them RPBE), the mean absolute error was 0.41 eV (46% of the mean size) in rev-vdW-DF2, 0.50 (55%) in r²SCAN+rVV10, 0.35 (39%) in optB88-vdW and 0.16 (18%) in RPBE. On average rev-vdW-DF2 put the 7 from the gas 0.56 eV (77%) too low, the 5 splittings on the surface 0.29 eV (31%) too low and the 3 recombinations 0.28 eV (22%) too high. In rev-vdW-DF2, 29 differences between them of over 0.2 eV (0.87 on average) were 58% off, and 86% had the right sign. So rev-vdW-DF2 missed our pass mark (0.2 eV and 25%, with differences under 50% off and 85% right in sign). RPBE met it. Trends between faces are barely tested. No measured case had a halogen, a precursor or a large ligand, or was on Mo or a silicide.", "Against 9 binding energies of H, O and small molecules on Ru, Rh and Ir, derived from measurements, the mean absolute error was 0.33 eV (29% of the mean size) in rev-vdW-DF2, 0.49 (43%) in r²SCAN+rVV10, 0.33 (29%) in optB88-vdW and 0.29 (25%) in RPBE. In rev-vdW-DF2, all of them were too strong. RPBE's error is mostly that of NH₃ and two alkanes, which it binds too weakly or not at all. In rev-vdW-DF2, 7 differences between them of over 0.2 eV (0.61 on average) were 25% off, and 100% had the right sign. So rev-vdW-DF2 missed our pass mark (0.2 eV and 25%, with differences under 50% off and 85% right in sign). Trends between faces are barely tested. No measured case had a halogen, a precursor or a large ligand, or was on Mo or a compound."], "this_network": {"fragments": 77, "steps": {"with a saddle": 111, "with no saddle on their lowest proposed path": 1, "with an estimated top": 2, "left out for want of a value": 1}, "layers": 15, "left_out": ["Ru(acac)2(CO)2* + H* → Ru(acac)(CO)2* + Hacac*"]}, "how_steps_are_given": "Each functional's list is the reaction energy and the barrier (electronic, in eV), and log10 of the rate constant per second at 200, 300 and 400 °C. All are for the bare face, and count from reactants that lie apart, so crowding changes them. A rate is the constant times each reactant's coverage, and a landing's is for one site at its dose's pressure. The bonds and the prefactor are rev-vdW-DF2's, and the prefactor goes with the electronic barrier at 300 °C. The lists of fastest steps rank only scissions, chosen transfers and desorption, and not additions or most other reverse steps, which may be faster.", "cycle": {"simulation": "rev-vdW-DF2's at 400 °C", "outcome": "no growth of RuSi, with solid SiC favoured", "route": "A closed route for one unit of film, which doesn't run at any useful rate. It's pieced together from the commonest steps in any of that simulation's cycles, with a preference for taking up a co-reactant and for ordinary by-products.", "net": {"reaction": "Ru(acac)2(CO)2(g) + SiH3CH3(g) → RuSi(s) + 7/5 CH2CCCCH2(g) + 6 CO(g) + 36/5 H2(g)", "electronic energy, and free energy at 200, 300 and 400 °C with each gas at 1 bar, in eV": {"rev-vdW-DF2": [13.27, 2.96, 1.19, -0.59], "r²SCAN+rVV10": [14.65, 4.34, 2.56, 0.78], "optB88-vdW": [13.25, 2.94, 1.16, -0.62], "RPBE": [11.49, 1.18, -0.59, -2.37]}, "agreement": "The functionals disagree on the sign at 300 °C, where they differ by up to 3.15 eV, or 229% of its mean size.", "by_other_methods": {"about": "Enthalpy at 298 K, partly from measurement. The gases and the solid's free atoms are in each method, in Gaussians, with rev-vdW-DF2's vibrations. The atoms condense by their elements' measured enthalpies of sublimation (CRC Handbook, 2000), and a compound forms from its elements in rev-vdW-DF2. It has no spin–orbit coupling, whose lowering of a heavy atom would put deposition further downhill. No rate or simulation uses it. Against the tabulated enthalpies of 12 reductions of gaseous halides and oxides by H₂, the mean absolute error was 0.46 eV (20% of the mean size) in ωB97M-V, 0.55 (23%) in ωB97M(2) and 0.35 (15%) in CCSD(T). So ωB97M-V missed our pass mark (0.5 eV and 15%). On the 26 reactions by which the slabs' methods were checked, the mean absolute error was 0.72 eV (21% of the mean size) in ωB97M-V, 0.85 (25%) in ωB97M(2) and 0.32 (9.4%) in CCSD(T). On the 3 that burn ligands, the mean absolute error was 1.68 eV (2.7% of the mean size) in ωB97M-V, 1.68 (2.7%) in ωB97M(2) and 0.32 (2.1%) in CCSD(T) (on the 1 that gave a value). No scored case had Rh or Ir.", "enthalpy_at_25_°C_eV": {"CCSD(T)": 9.98, "ωB97M-V": 10.35, "ωB97M(2)": 10.92}}}, "doses": [{"dose": "Ru(acac)2(CO)2", "sum": "Ru(acac)2(CO)2(g) + Si* → RuSi(s) + 6 CO(g) + 7 H2(g) + 3 C2*", "steps": [{"step": "Ru(acac)2(CO)2(g) → Ru(acac)2(CO)2*", "rev-vdW-DF2": [-1.09, 0.0, 3.6, 3.6, 2.7], "r²SCAN+rVV10": [-1.26, 0.0, 3.6, 3.6, 3.6], "optB88-vdW": [-1.13, 0.0, 3.6, 3.6, 3.0], "RPBE": [1.85, 1.85, -25.3, -21.8, -19.3]}, {"step": "Ru(acac)2(CO)2* → Ru(acac)2(CO)* + CO*", "rev-vdW-DF2": [-1.33, 0.41, 9.3, 10.1, 10.6], "r²SCAN+rVV10": [-1.46, 0.31, 10.3, 11.0, 11.4], "optB88-vdW": [-1.29, 0.35, 9.9, 10.6, 11.1], "RPBE": [-1.51, 0.19, 11.6, 12.0, 12.3], "log10_prefactor": 13.7}, {"step": "Ru(acac)2(CO)* → Ru(acac)(CO)* + acac*", "rev-vdW-DF2": [-0.33, 0.38, 9.0, 9.6, 10.1], "r²SCAN+rVV10": [-0.29, 0.51, 7.6, 8.5, 9.1], "optB88-vdW": [-0.29, 0.32, 9.6, 10.1, 10.5], "RPBE": [-0.09, 0.47, 8.1, 8.8, 9.4], "log10_prefactor": 13.0}, {"step": "Ru(acac)(CO)* → Ru(acac)* + CO*", "rev-vdW-DF2": [0.49, 0.9, 4.2, 5.9, 7.0], "r²SCAN+rVV10": [0.55, 1.03, 2.8, 4.7, 6.1], "optB88-vdW": [0.45, 0.81, 5.1, 6.7, 7.7], "RPBE": [-0.34, 0.42, 9.2, 10.1, 10.6], "log10_prefactor": 13.7}, {"step": "Ru(acac)* → Ru(CH3C(O)CC(CH3)O)* + H*", "rev-vdW-DF2": [0.1, 0.99, 3.3, 4.8, 5.9], "r²SCAN+rVV10": [0.12, 1.11, 2.1, 3.8, 5.1], "optB88-vdW": [0.28, 1.03, 2.8, 4.4, 5.6], "RPBE": [0.83, 1.64, -3.6, -0.9, 1.1], "log10_prefactor": 13.5}, {"step": "Ru(CH3C(O)CC(CH3)O)* → Ru* + CH3C(O)CC(CH3)O*", "rev-vdW-DF2": [0.54, 5.3, 6.6, 7.5], "r²SCAN+rVV10": [0.51, 0.7, 4.9, 6.2, 7.1], "optB88-vdW": [0.28, 0.36, 8.4, 9.1, 9.6], "RPBE": [0.32, 0.63, 5.6, 6.8, 7.6], "log10_prefactor": 12.3}, {"step": "acac* → CH3C(O)CC(CH3)O* + H*", "rev-vdW-DF2": [-0.08, 0.59, 8.6, 9.5, 10.1], "r²SCAN+rVV10": [0.0, 0.64, 8.0, 9.0, 9.7], "optB88-vdW": [-0.17, 0.62, 8.2, 9.2, 9.9], "RPBE": [-0.27, 0.44, 10.2, 10.8, 11.3], "log10_prefactor": 14.7}, {"step": "CH3C(O)CC(CH3)O* → CH3C(C)O* + CH3CO*", "times": "2", "rev-vdW-DF2": [0.5, 1.01, 2.0, 3.8, 5.0], "r²SCAN+rVV10": [0.52, 0.99, 2.2, 3.9, 5.1], "optB88-vdW": [0.61, 1.16, 0.3, 2.4, 3.8], "RPBE": [0.81, 1.55, -3.8, -1.0, 0.9], "log10_prefactor": 12.6}, {"step": "CH3C(C)O* → CH3CC* + O*", "times": "2", "rev-vdW-DF2": [0.02, 0.78, 5.3, 6.7, 7.7], "r²SCAN+rVV10": [-0.2, 0.67, 6.5, 7.7, 8.6], "optB88-vdW": [0.12, 0.88, 4.3, 5.9, 7.0], "RPBE": [0.18, 0.9, 4.0, 5.7, 6.8], "log10_prefactor": 13.6}, {"step": "CH3CO* → CH3C* + O*", "times": "2", "rev-vdW-DF2": [-0.2, 1.13, 0.5, 2.5, 3.9], "r²SCAN+rVV10": [-0.33, 1.1, 0.8, 2.7, 4.1], "optB88-vdW": [-0.23, 1.12, 0.6, 2.5, 3.9], "RPBE": [0.19, 1.51, -3.6, -0.9, 1.0], "log10_prefactor": 12.4}, {"step": "CH3CC* → CH2CC* + H*", "times": "2", "rev-vdW-DF2": [0.5, 1.27, 0.4, 2.5, 3.9], "r²SCAN+rVV10": [0.56, 1.37, -0.7, 1.6, 3.2], "optB88-vdW": [0.47, 1.31, 0.0, 2.1, 3.6], "RPBE": [0.55, 1.43, -1.3, 1.1, 2.7], "log10_prefactor": 13.6}, {"step": "CH2CC* → CH2C* + C*", "times": "2", "rev-vdW-DF2": [0.08, 1.48, -3.0, -0.3, 1.6], "r²SCAN+rVV10": [-0.04, 1.4, -2.2, 0.3, 2.1], "optB88-vdW": [0.13, 1.59, -4.2, -1.3, 0.7], "RPBE": [0.53, 1.86, -7.1, -3.7, -1.3], "log10_prefactor": 12.6}, {"step": "CH3C* → CH2C* + H*", "times": "2", "rev-vdW-DF2": [0.04, 0.46, 8.7, 9.4, 9.9], "r²SCAN+rVV10": [0.0, 0.41, 9.2, 9.8, 10.2], "optB88-vdW": [0.09, 0.54, 7.8, 8.7, 9.2], "RPBE": [0.19, 0.6, 7.2, 8.2, 8.8], "log10_prefactor": 13.4}, {"step": "CH2C* → CHC* + H*", "times": "4", "rev-vdW-DF2": [0.85, 1.44, -0.5, 2.0, 3.7], "r²SCAN+rVV10": [0.84, 1.44, -0.5, 2.0, 3.7], "optB88-vdW": [0.92, 1.54, -1.6, 1.1, 2.9], "RPBE": [0.91, 1.51, -1.3, 1.3, 3.2], "log10_prefactor": 14.6}, {"step": "CHC* → C2* + H*", "times": "4", "rev-vdW-DF2": [0.86, 1.57, -2.7, 0.1, 2.0], "r²SCAN+rVV10": [0.96, 1.71, -4.2, -1.2, 0.9], "optB88-vdW": [0.74, 1.4, -0.9, 1.5, 3.2], "RPBE": [0.86, 1.6, -3.0, -0.2, 1.7], "log10_prefactor": 13.8}, {"step": "C2* → 2 C*", "note": "Its top isn't a converged saddle, but is held where a learned potential's was.", "rev-vdW-DF2": [0.04, -0.1, 2.1, 3.7], "r²SCAN+rVV10": [-0.17, 1.29, -0.5, 1.9, 3.5], "optB88-vdW": [0.14, 1.34, -1.0, 1.4, 3.1], "RPBE": [0.55, 1.57, -3.5, -0.6, 1.4], "log10_prefactor": 13.2}, {"step": "C* + O* → CO*", "times": "4", "rev-vdW-DF2": [-0.97, 1.85, -6.1, -2.7, -0.3], "r²SCAN+rVV10": [-0.8, 2.07, -8.4, -4.6, -1.9], "optB88-vdW": [-0.95, 1.83, -5.9, -2.5, -0.1], "RPBE": [-1.68, 1.66, -4.0, -1.0, 1.2], "log10_prefactor": 13.6}, {"step": "CO* → CO(g)", "times": "6", "rev-vdW-DF2": [1.77, 1.77, -2.3, 0.8, 3.0], "r²SCAN+rVV10": [1.87, 1.87, -3.4, -0.1, 2.2], "optB88-vdW": [1.72, 1.72, -1.7, 1.3, 3.4], "RPBE": [1.4, 1.4, 1.7, 4.1, 5.7], "log10_prefactor": 16.4}, {"step": "2 H* → H2*", "times": "7", "rev-vdW-DF2": [0.1, 0.2, 10.9, 11.2, 11.5], "r²SCAN+rVV10": [0.07, 0.17, 11.2, 11.5, 11.7], "optB88-vdW": [0.12, 0.24, 10.4, 10.8, 11.2], "RPBE": [0.05, 0.16, 11.3, 11.6, 11.8], "log10_prefactor": 12.9}, {"step": "H2* → H2(g)", "times": "7", "rev-vdW-DF2": [0.35, 0.35, 11.5, 12.1, 12.4], "r²SCAN+rVV10": [0.48, 0.48, 10.1, 10.9, 11.4], "optB88-vdW": [0.26, 0.26, 12.5, 12.8, 13.1], "RPBE": [0.13, 0.13, 13.0, 13.1, 13.1], "log10_prefactor": 15.1}, {"step": "Ru* → Ru(s)", "reaction_energy_eV": {"rev-vdW-DF2": -1.86, "r²SCAN+rVV10": -1.65, "optB88-vdW": -1.77, "RPBE": -1.63}}, {"step": "4/3 Ru(s) + Si* → 1/3 Ru4Si3(s)", "times": "3/4", "reaction_energy_eV": {"rev-vdW-DF2": -1.29, "r²SCAN+rVV10": -1.57, "RPBE": -1.47}}, {"step": "Ru4Si3(s) + Si* → 4 RuSi(s)", "times": "1/4", "reaction_energy_eV": {"rev-vdW-DF2": -1.35, "r²SCAN+rVV10": -1.62, "optB88-vdW": -1.16, "RPBE": -1.5}}]}, {"dose": "SiH3CH3", "sum": "SiH3CH3(g) + 3 C2* → 7/5 CH2CCCCH2(g) + 1/5 H2(g) + Si*", "steps": [{"step": "SiH3CH3(g) → SiH3CH3*", "rev-vdW-DF2": [-1.65, 0.0, 5.1, 5.0, 5.0], "r²SCAN+rVV10": [-1.86, 0.0, 5.1, 5.0, 5.0], "optB88-vdW": [-1.47, 0.0, 5.1, 5.0, 5.0], "RPBE": [-0.89, 0.0, 5.1, 5.0, 5.0]}, {"step": "SiH3CH3* → SiH2CH3* + H*, with no saddle by assumption", "note": "Many starts of SiH3CH3* fell apart as they relaxed on the learned potential PET-MAD, so the simulation lets it split and rejoin with no saddle, beside any path that has one. DFT didn't test that.", "reaction_energy_eV": {"rev-vdW-DF2": 0.02, "r²SCAN+rVV10": 0.06, "optB88-vdW": -0.01, "RPBE": 0.04}}, {"step": "SiH2CH3* → SiHCH3* + H*", "rev-vdW-DF2": [0.23, 0.56, 8.3, 9.2, 9.9], "r²SCAN+rVV10": [0.17, 0.54, 8.5, 9.4, 10.0], "optB88-vdW": [0.32, 0.68, 7.0, 8.1, 9.0], "RPBE": [0.3, 0.66, 7.2, 8.3, 9.1], "log10_prefactor": 14.1}, {"step": "SiHCH3* → SiCH3* + H*", "rev-vdW-DF2": [0.04, 0.36, 10.5, 11.1, 11.6], "r²SCAN+rVV10": [0.08, 0.45, 9.6, 10.3, 10.9], "optB88-vdW": [0.04, 0.39, 10.3, 10.9, 11.4], "RPBE": [0.04, 0.39, 10.3, 10.9, 11.4], "log10_prefactor": 14.3}, {"step": "SiCH3* → CH3* + Si*", "rev-vdW-DF2": [0.99, 1.44, -3.1, -0.5, 1.4], "r²SCAN+rVV10": [1.19, 1.65, -5.4, -2.4, -0.2], "optB88-vdW": [0.97, 1.41, -2.8, -0.2, 1.6], "RPBE": [1.68, -5.7, -2.6, -0.4], "log10_prefactor": 12.2}, {"step": "C2* → 2 C*", "times": "1/5", "values": "as above"}, {"step": "CH3* → CH2* + H*", "rev-vdW-DF2": [0.42, 0.7, 5.7, 6.7, 7.5], "r²SCAN+rVV10": [0.35, 0.63, 6.4, 7.3, 8.0], "optB88-vdW": [0.51, 0.82, 4.4, 5.6, 6.5], "RPBE": [0.71, 0.94, 3.1, 4.6, 5.6], "log10_prefactor": 12.9}, {"step": "CH2* → CH* + H*", "rev-vdW-DF2": [0.05, 0.24, 11.1, 11.5, 11.7], "r²SCAN+rVV10": [0.11, 0.29, 10.6, 11.0, 11.3], "optB88-vdW": [0.05, 0.27, 10.8, 11.2, 11.5], "RPBE": [0.11, 0.28, 10.7, 11.2, 11.5], "log10_prefactor": 13.6}, {"step": "CH* → C* + H*", "rev-vdW-DF2": [0.42, 1.08, 3.0, 4.8, 6.1], "r²SCAN+rVV10": [0.34, 1.17, 2.0, 4.0, 5.4], "optB88-vdW": [0.44, 1.0, 3.9, 5.5, 6.7], "RPBE": [0.61, 1.19, 1.8, 3.8, 5.2], "log10_prefactor": 14.3}, {"step": "C2* + H* → CHC*", "times": "14/5", "rev-vdW-DF2": [-0.86, 0.71, 5.2, 6.5, 7.4], "r²SCAN+rVV10": [-0.96, 0.75, 4.8, 6.1, 7.1], "optB88-vdW": [-0.74, 0.66, 5.7, 6.9, 7.7], "RPBE": [-0.86, 0.74, 4.8, 6.2, 7.1], "log10_prefactor": 12.7}, {"step": "CHC* + H* → CH2C*", "times": "14/5", "rev-vdW-DF2": [-0.85, 0.59, 6.3, 7.4, 8.2], "r²SCAN+rVV10": [-0.84, 0.6, 6.2, 7.3, 8.1], "optB88-vdW": [-0.92, 0.62, 5.9, 7.1, 7.9], "RPBE": [-0.91, 0.6, 6.2, 7.3, 8.1], "log10_prefactor": 12.6}, {"step": "CH2C* + C* → CH2CC*", "times": "7/5", "rev-vdW-DF2": [-0.08, 1.39, -1.5, 1.0, 2.8], "r²SCAN+rVV10": [0.04, 1.44, -2.1, 0.6, 2.4], "optB88-vdW": [-0.13, 1.46, -2.2, 0.5, 2.4], "RPBE": [-0.53, 1.33, -0.9, 1.6, 3.3], "log10_prefactor": 13.3}, {"step": "CH2CC* + CH2C* → CH2CCCCH2*", "times": "7/5", "rev-vdW-DF2": [0.22, 1.02, 2.4, 4.2, 5.6], "r²SCAN+rVV10": [0.19, 1.1, 1.5, 3.5, 5.0], "optB88-vdW": [0.29, 1.03, 2.2, 4.1, 5.5], "RPBE": [0.34, 1.01, 2.5, 4.3, 5.6], "log10_prefactor": 13.2}, {"step": "CH2CCCCH2* → CH2CCCCH2(g)", "times": "7/5", "rev-vdW-DF2": [2.5, 2.5, -6.6, -2.1, 1.1], "r²SCAN+rVV10": [2.78, 2.78, -9.6, -4.6, -1.1], "optB88-vdW": [2.29, 2.29, -4.4, -0.3, 2.6], "RPBE": [0.91, 0.91, 10.3, 11.8, 12.9], "log10_prefactor": 19.9}, {"step": "2 H* → H2*", "times": "1/5", "values": "as above"}, {"step": "H2* → H2(g)", "times": "1/5", "values": "as above"}]}]}, "competing_reactions": {"fastest_steps_of_each_reactant_and_ligand": {"Ru(acac)2(CO)2*": [{"step": "Ru(acac)2(CO)2* → Ru(acac)2(CO)2(g)", "rev-vdW-DF2": [1.09, 1.09, 10.6, 12.6, 13.1], "r²SCAN+rVV10": [1.26, 1.26, 8.7, 11.1, 12.6], "optB88-vdW": [1.13, 1.13, 10.2, 12.3, 13.1], "RPBE": [-1.85, 0.0, 13.0, 13.1, 13.1], "log10_prefactor": 22.2}, {"step": "Ru(acac)2(CO)2* → Ru(acac)2(CO)* + CO*", "values": "as above"}, {"step": "Ru(acac)2(CO)2* → Ru(acac)(CO)2* + acac*", "note": "Its top is the highest of several saddles.", "rev-vdW-DF2": [-1.58, 0.88, 5.0, 6.6, 7.7], "r²SCAN+rVV10": [-1.62, 0.71, 6.9, 8.1, 9.0], "optB88-vdW": [-1.49, 0.87, 5.1, 6.7, 7.8], "RPBE": [-1.36, 0.87, 5.2, 6.7, 7.8], "log10_prefactor": 14.4}], "SiH3CH3*": [{"step": "SiH3CH3* → SiH2CH3* + H*, with no saddle by assumption", "values": "as above"}, {"step": "SiH3CH3* → SiH2CH3* + H*", "rev-vdW-DF2": [0.02, 0.36, 10.0, 10.6, 11.1], "r²SCAN+rVV10": [0.06, 0.45, 9.1, 9.9, 10.4], "optB88-vdW": [-0.01, 0.36, 10.0, 10.6, 11.1], "RPBE": [0.04, 0.4, 9.5, 10.2, 10.7], "log10_prefactor": 13.8}, {"step": "SiH3CH3* → SiH3CH3(g)", "rev-vdW-DF2": [1.65, 1.65, -0.8, 2.2, 4.2], "r²SCAN+rVV10": [1.86, 1.86, -3.0, 0.4, 2.7], "optB88-vdW": [1.47, 1.47, 1.2, 3.8, 5.6], "RPBE": [0.89, 0.89, 7.3, 8.9, 10.0], "log10_prefactor": 16.7}], "acac*": [{"step": "acac* → CH3C(O)CC(CH3)O* + H*", "values": "as above"}], "CO*": [{"step": "CO* → CO(g)", "values": "as above"}, {"step": "CO* → C* + O*", "rev-vdW-DF2": [0.97, 2.82, -17.4, -12.3, -8.6], "r²SCAN+rVV10": [0.8, 2.87, -17.9, -12.6, -9.0], "optB88-vdW": [0.95, 2.78, -16.9, -11.9, -8.3], "RPBE": [1.68, 3.33, -22.9, -16.8, -12.5], "log10_prefactor": 12.5}]}, "the_precursor_alone": {"about": "One dose and purge of the precursor on the clean face at 400 °C, in rev-vdW-DF2's simulation.", "gases_given_off_less_taken_up_per_nm2": {"H2(g)": 3.0, "CO(g)": 0.92, "Ru(acac)2(CO)2(g)": -0.44, "C2H2(g)": 0.033, "CH3CHO(g)": 0.03}, "left_on_each_nm2": {"C2*": 1.9, "O*": 1.7, "C*": 0.39}, "one_of_its_routes": "3 RuSi(s) + Ru(acac)2(CO)2(g) → Ru4Si3(s) + 2 CO(g) + 7 H2(g) + 5 C2* + 4 O*", "steps": [{"step": "Ru(acac)2(CO)2(g) → Ru(acac)2(CO)2*", "values": "as above"}, {"step": "Ru(acac)2(CO)2* → Ru(acac)2(CO)* + CO*", "values": "as above"}, {"step": "Ru(acac)2(CO)* → Ru(acac)(CO)* + acac*", "values": "as above"}, {"step": "Ru(acac)(CO)* → Ru(acac)* + CO*", "values": "as above"}, {"step": "Ru(acac)* → Ru(CH3C(O)CC(CH3)O)* + H*", "values": "as above"}, {"step": "Ru(CH3C(O)CC(CH3)O)* → Ru* + CH3C(O)CC(CH3)O*", "values": "as above"}, {"step": "acac* → CH3C(O)CC(CH3)O* + H*", "values": "as above"}, {"step": "CH3C(O)CC(CH3)O* → CH3CCC(CH3)O* + O*", "times": "2", "rev-vdW-DF2": [-0.03, 1.03, 2.1, 3.8, 5.1], "r²SCAN+rVV10": [-0.16, 0.92, 3.2, 4.8, 5.9], "optB88-vdW": [0.05, 1.18, 0.5, 2.5, 4.0], "RPBE": [0.46, 1.62, -4.2, -1.3, 0.7], "log10_prefactor": 12.9}, {"step": "CH3CCC(CH3)O* → CH3C(O)CCCH2* + H*", "times": "2", "rev-vdW-DF2": [0.38, 0.73, 6.2, 7.3, 8.1], "r²SCAN+rVV10": [0.28, 0.63, 7.2, 8.2, 8.9], "optB88-vdW": [0.54, 0.92, 4.2, 5.7, 6.8], "RPBE": [0.58, 0.93, 4.1, 5.6, 6.7], "log10_prefactor": 13.8}, {"step": "CH3C(O)CCCH2* → CH3CCCCH2* + O*", "times": "2", "rev-vdW-DF2": [0.41, 1.15, 1.4, 3.5, 4.9], "r²SCAN+rVV10": [0.35, 1.17, 1.2, 3.3, 4.8], "optB88-vdW": [0.39, 1.1, 2.0, 4.0, 5.4], "RPBE": [0.72, 0.8, 3.0, 4.5], "log10_prefactor": 13.6}, {"step": "CH3CCCCH2* → CH2CCCCH2* + H*", "times": "2", "rev-vdW-DF2": [0.32, 0.78, 5.7, 6.9, 7.8], "r²SCAN+rVV10": [0.28, 0.78, 5.7, 6.9, 7.8], "optB88-vdW": [0.38, 0.89, 4.5, 6.0, 7.0], "RPBE": [0.49, 0.94, 4.0, 5.5, 6.6], "log10_prefactor": 13.8}, {"step": "CH2CCCCH2* → CH2CC* + CH2C*", "times": "2", "rev-vdW-DF2": [-0.22, 0.8, 5.4, 6.8, 7.9], "r²SCAN+rVV10": [-0.19, 0.91, 4.2, 5.9, 7.0], "optB88-vdW": [-0.29, 0.74, 6.0, 7.4, 8.3], "RPBE": [-0.34, 0.67, 6.8, 8.0, 8.9], "log10_prefactor": 13.9}, {"step": "CH2CC* → CH2C* + C*", "times": "2", "values": "as above"}, {"step": "CH2C* → CHC* + H*", "times": "4", "values": "as above"}, {"step": "CHC* → C2* + H*", "times": "4", "values": "as above"}, {"step": "CO* → CO(g)", "times": "2", "values": "as above"}, {"step": "2 C* → C2*", "note": "Its top isn't a converged saddle, but is held where a learned potential's was.", "rev-vdW-DF2": [-0.04, 0.5, 2.7, 4.3], "r²SCAN+rVV10": [0.17, 1.46, -2.1, 0.6, 2.5], "optB88-vdW": [-0.14, 1.2, 0.7, 2.9, 4.4], "RPBE": [-0.55, 1.02, 2.6, 4.4, 5.7], "log10_prefactor": 13.4}, {"step": "2 H* → H2*", "times": "7", "values": "as above"}, {"step": "H2* → H2(g)", "times": "7", "values": "as above"}, {"step": "Ru* → Ru(s)", "values": "as above"}, {"step": "4 RuSi(s) → Ru4Si3(s) + Si*", "times": "3/4", "reaction_energy_eV": {"rev-vdW-DF2": 1.35, "r²SCAN+rVV10": 1.62, "optB88-vdW": 1.16, "RPBE": 1.5}}, {"step": "4/3 Ru(s) + Si* → 1/3 Ru4Si3(s)", "times": "3/4", "values": "as above"}]}, "by_thermodynamics": {"about": "Each reactant's most favourable overall reaction by itself or with the film, whatever its rate, among the calculated solids and this network's gases, by rev-vdW-DF2's free energy at 300 °C.", "Ru(acac)2(CO)2": {"reaction": "3 RuSi(s) + Ru(acac)2(CO)2(g) → 3 SiO2(s) + 4 Ru(s) + 17/2 C(s) + 7/2 CH4(g)", "electronic energy, and free energy at 200, 300 and 400 °C with each gas at 1 bar, in eV": {"rev-vdW-DF2": [-14.03, -14.71, -14.82, -14.9], "r²SCAN+rVV10": [-14.94, -15.63, -15.73, -15.82], "optB88-vdW": [-15.09, -15.77, -15.88, -15.97], "RPBE": [-11.25, -11.94, -12.04, -12.13]}, "agreement": "The functionals agree on the sign at 300 °C, where they differ by up to 3.84 eV, or 26% of its mean size."}, "SiH3CH3": {"reaction": "2 RuSi(s) + SiH3CH3(g) → Ru2Si3(s) + H2(g) + CH4(g)", "electronic energy, and free energy at 200, 300 and 400 °C with each gas at 1 bar, in eV": {"rev-vdW-DF2": [-1.07, -1.46, -1.54, -1.63], "r²SCAN+rVV10": [-0.93, -1.32, -1.41, -1.49], "optB88-vdW": [-1.06, -1.45, -1.53, -1.62], "RPBE": [-0.89, -1.28, -1.36, -1.45]}, "agreement": "The functionals agree on the sign at 300 °C, where they differ by up to 0.18 eV, or 12% of its mean size."}}, "decomposition_in_the_gas": {"method": "Single points in Gaussian bases in our DFT code, on PBE0-D3(BJ) structures, for the single steps that a search with the learned potential OrbMol-v2 found likeliest. Saddles have transition-state theory's rates, and bonds that break without one a ceiling, from rejoining at every collision. The rates are for 10 Pa of the vapour in 100 Pa of N2, and are forward ones alone, so less is lost where the products rejoin. Surfaces, chains and routes of several steps aren't counted, and can be far faster. Against 5 measured rates of silanes' and aluminium alkyls' eliminations at high pressure, the rates were off by a mean factor of 18.1 in ωB97M-V, 19.8 in PBE0-D3(BJ) and 86.0 in r²SCAN-D4. As free-energy barriers, in ωB97M-V, 8 differences between them of over 0.2 eV (0.68 on average) were 29% off, and 100% had the right sign. So ωB97M-V missed our pass mark (tenfold, with differences under 50% off and 85% right in sign). No transition metal's rate was checked, nor the slowing at low pressure. These rates aren't in the simulation.", "Ru(acac)2(CO)2": {"fastest_at_400_°C": "Ru(acac)2(CO)2 → Ru(acac)2(CO) + CO", "log10 of a ceiling on the calculated channels' forward rate per second at 200, 300 and 400 °C": {"ωB97M-V": [0.8, 3.8, 5.8], "PBE0-D3(BJ)": [-1.2, 2.2, 4.5], "r²SCAN-D4": [-3.8, 0.0, 2.6], "ωB97M(2)": [-1.1, 2.2, 4.6], "CCSD(T)": [-0.4, 2.8, 5.1]}}, "SiH3CH3": {"fastest_at_400_°C": "SiH3CH3 → SiHCH3 + H2", "doubts": ["This molecule is one of the check's. At 915 °C and high pressure, ωB97M-V's rate for single molecules is 1.8 times too slow."], "log10 of the calculated channels' forward rate per second at 200, 300 and 400 °C": {"ωB97M-V": [-14.1, -9.2, -5.7], "PBE0-D3(BJ)": [-12.9, -8.2, -4.9], "r²SCAN-D4": [-12.6, -7.9, -4.7], "ωB97M(2)": [-15.1, -10.0, -6.4], "CCSD(T)": [-14.6, -9.5, -6.0]}}}}, "simulated_growth": {"about": "Simulated every 25 °C. Growth is the metal's atoms a nm² in the last cycle, and counts from 0.15. It's unlimited, as in chemical vapour deposition, if it's over 30 or if a dose of the precursor by itself still deposits over a quarter as much after 200 to 1,900 s of it, on the shared steps, which lack any traps or routes that this cycle's add. That deposit may then still be changing, by tenfold or more. What one reactant deposits otherwise is named at about that share, and etching is a net loss of the metal. Such rates assume an endless supply of gas. Self-limited growth needn't be saturated, since the cycle may clear the residues that stop a reactant by itself. A window is where growth is self-limited, the metal's share of the deposit is within 9 at.% of the film's, the precursor doesn't go on depositing with its residues, and no foreign solid is named. One is named only if it's favoured at the end of every dose (in unlimited growth, of the precursor's), among the elements and the incomplete set of compounds, nearly all binary, that were calculated. The face also has to hold over one atom a nm² of each of its foreign elements, even if only in whole ligands, so a solid may be favoured within a window too. Of several, the one that gains most for each of its atoms is named, though another may be more stable. All four functionals put every checked deposition from a halide, a carbonyl or RuO4 too far uphill, by about half of its enthalpy's mean size, so a lack of growth, or etching, may be false even where they agree.", "doubt": "The precursor's carbon has no sink in the model's main runs, so any that stays shuts the face, and limits the growth by assumption. A lack of deposition by the precursor alone, or a window's upper end, is therefore no sign that it's stable. In the other limit, if its carbon can also become graphite with no barrier, which may be too easy, the precursor alone still stops up to 650 °C in rev-vdW-DF2. Other residues, or fragments that don't reach bare C, can still shut the face, so that is no sign of stability either. Near or below the simulated amounts of O*, DFT's layers rebuild the face or react, so their saturation is unsure, and a real face may go on reacting.", "rev-vdW-DF2": {"outcomes": {"50 to 150 °C": "no growth of RuSi, with solid C favoured", "175 to 375 °C": "no growth of RuSi, with solid SiO2 favoured", "400 to 650 °C": "no growth of RuSi, with solid SiC favoured"}, "°C": [100, 150, 200, 250, 300, 350, 400], "Ru in a cycle": [0, 0, 0, 0, 0, 0, 0], "Si in a cycle": [0.008, 0, 0, 0, 0, 0, 0], "Ru from the precursor alone, with no sink for its carbon": [0.0066, 0, 0, 0, 0, 0, 0], "Ru from the precursor alone, if its residues can form solids, and its carbon graphite, with no barrier": [0.0066, 0, 0, 0, 0.01, 0, 0], "still_changing_in_the_last_cycle": "125 °C", "C left in broken ligands by its first dose": [4.3, 7.6, 6.7, 8.3, 7.7, 5.7, 4.3], "at_400_°C_where_the_cycles_give_no_growth": {"left_on_each_nm2": {"Si*": 14, "C2*": 3.8, "O*": 0.69}, "most_limiting_step": "C2H2* → C2H2(g), in the dose and purge of SiH3CH3. Its barrier on the bare face is 1.87 eV. Made ten times faster both ways, it raises the growth a few cycles later from 0.0022 to 0.0048, the most of 2 tried that pile up no residue. Over the last 20 of 200 more cycles the mean growth is 0.027 with that haste, and 0.00077 without."}}, "r²SCAN+rVV10": {"outcomes": {"50 to 175 °C": "no growth of RuSi, with solid C favoured", "200 to 450 °C": "no growth of RuSi, with solid SiO2 favoured", "475 to 650 °C": "no growth of RuSi, with solid SiC favoured"}, "°C": [100, 150, 200, 250, 300, 350, 400], "Ru in a cycle": [0, 0, 0, 0, 0, 0, 0], "Si in a cycle": [0, 0.0067, 0, 0, 0, 0, 0], "Ru from the precursor alone, with no sink for its carbon": [0, 0, 0, 0, 0, 0, 0], "Ru from the precursor alone, if its residues can form solids, and its carbon graphite, with no barrier": [0, 0, 0, 0, 0.023, 0, 0], "C left in broken ligands by its first dose": [4.6, 5.6, 8.5, 9.0, 8.8, 7.6, 6.2], "at_400_°C_where_the_cycles_give_no_growth": {"left_on_each_nm2": {"Si*": 14, "O*": 3.5, "C2*": 2.6, "CHC*": 0.22}, "most_limiting_step": "C* + O* → CO*, in the dose and purge of SiH3CH3. Its barrier on the bare face is 2.07 eV. Made ten times faster both ways, it raises the growth a few cycles later from 0.0032 to 0.013, the most of 1 tried that pile up no residue. Over the last 20 of 200 more cycles the mean growth is 0.014 with that haste, and 0.0031 without."}}, "optB88-vdW": {"outcomes": {"50 to 125 °C": "no growth of RuSi, with solid C favoured", "150 to 425 °C": "no growth of RuSi, with solid SiO2 favoured", "450 to 650 °C": "no growth of RuSi, with solid SiC favoured"}, "°C": [100, 150, 200, 250, 300, 350, 400], "Ru in a cycle": [0, 0, 0, 0, 0, 0, 0], "Si in a cycle": [0.011, 0, 0, 0, 0, 0, 0], "Ru from the precursor alone, with no sink for its carbon": [0, 0, 0, 0, 0, 0, 0], "Ru from the precursor alone, if its residues can form solids, and its carbon graphite, with no barrier": [0, 0, 0.0089, 0, 0.0069, 0.013, 0], "C left in broken ligands by its first dose": [7.2, 7.5, 8.2, 9.0, 9.0, 8.1, 6.5], "at_400_°C_where_the_cycles_give_no_growth": {"left_on_each_nm2": {"Si*": 14, "C2*": 3.2, "O*": 2.7}, "most_limiting_step": "CHC* + H* → C2H2*, in the dose and purge of Ru(acac)2(CO)2. Its barrier on the bare face is 0.82 eV. Made ten times faster both ways, it raises the growth a few cycles later from 0.00046 to 0.00074, the most of 35 tried that pile up no residue. Over the last 20 of 200 more cycles the mean growth is 0.00099 with that haste, and 0.00044 without."}}, "RPBE": {"outcomes": {"50 to 250 °C": "no growth of RuSi, with solid C favoured", "275 to 650 °C": "no growth of RuSi"}, "°C": [100, 150, 200, 250, 300, 350, 400], "Ru in a cycle": [0, 0, 0, 0, 0, 0, 0], "Si in a cycle": [0, 0, 0, 0, 0, 0, 0], "Ru from the precursor alone, with no sink for its carbon": [0, 0, 0, 0, 0, 0, 0], "Ru from the precursor alone, if its residues can form solids, and its carbon graphite, with no barrier": [0, 0, 0, 0, 0, 0, 0], "C left in broken ligands by its first dose": [0, 0, 0, 0, 0, 0, 0], "at_400_°C_where_the_cycles_give_no_growth": {"left_on_each_nm2": {"Si*": 14, "C2*": 0.28}}}, "rev-vdW-DF2, if every adsorbate crowds every other": {"50 °C": "no growth of RuSi", "75 to 100 °C": "no growth of RuSi, with solid C favoured", "125 to 150 °C": "no growth of RuSi, with solid SiO2 favoured", "175 to 225 °C": "no growth of RuSi, with solid C favoured", "250 to 425 °C": "no growth of RuSi, with solid SiO2 favoured", "450 to 650 °C": "no growth of RuSi"}}, "one_simulated_cycle": {"about": "Cycle 100 of rev-vdW-DF2's simulation at 400 °C, on each nm². Only the largest amounts are given.", "doses": [{"dose": "Ru(acac)2(CO)2", "gases_given_off_less_taken_up": {"H2(g)": 0.01, "CO(g)": 0.0091}, "left_after_its_purge": {"Si*": 14, "C2*": 3.8, "O*": 0.7}, "change_in_solids": {}}, {"dose": "SiH3CH3", "gases_given_off_less_taken_up": {"H2(g)": 0.013, "CO(g)": 0.0096}, "left_after_its_purge": {"Si*": 14, "C2*": 3.8, "O*": 0.69}, "change_in_solids": {}}]}, "simulated_window_up_to_400_°C": {"rev-vdW-DF2": "none", "r²SCAN+rVV10": "none", "optB88-vdW": "none", "RPBE": "none", "agreement": "No functional has one.", "rev-vdW-DF2, if every adsorbate crowds every other": "none", "rev-vdW-DF2, if the steps whose tops weren't found have no barrier": "none"}}